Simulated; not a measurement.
{"fragment": "COOH", "formula": "CHO2", "face": "C54-TiSi₂(131)", "about": "Part of a network of reactions for the thermal atomic layer deposition of TiSi2 on itself. The slab was cut from the crystal at rev-vdW-DF2's lattice (a = 4.805, b = 8.267, c = 8.541 Å), and is 7.5 Å thick, with its lowest 50% of atoms held and Si and Ti outermost. In rev-vdW-DF2 its surface energy is 10% above that of the lowest face that was tried, (111), at chemical potentials midway between those of the film's equilibria with its two neighbouring solids. In rev-vdW-DF2's tests of this slab with Cl, CO and an adatom, a finer k-mesh than the energies' moved an energy of adsorption by up to 0.01 eV (0.8%), a wider cell (where the site was the same) by 0.008 eV (0.5%), and more held layers by 0.01 eV (0.7%), where the percentages are of those energies' mean size. By rev-vdW-DF2's static energies this ending would take up more Si even at the film's Si-poor limit, so a lone fragment here binds to a face that would probably be partly covered. The film is taken to be this form of the crystal, though it may grow in another, or be amorphous.", "method": "Plane-wave PAW DFT. rev-vdW-DF2 made the structures and vibrations, from starts that learned potentials proposed, and r²SCAN+rVV10, optB88-vdW and RPBE are single points on those structures. optB88-vdW is close kin to rev-vdW-DF2, so their agreement shows little, and RPBE has no dispersion, so it binds large fragments too weakly. A star marks what is adsorbed. Each fragment is alone in its cell on a clean face, where a film that grows is crowded and rough. Energies are electronic, with no zero-point energy unless they say so. The slab is Ti24Si48, with its lowest 36 atoms held, in a cell of 1.11 nm² by 22.5 Å, with a dipole correction. Its k-mesh is 2×2 shifted for structures and 3×3 shifted for energies, which are extrapolated from a Gaussian smearing of 0.2 eV. Each energy had a search for lower electronic states. rev-vdW-DF2's also tested for a magnet, and the other methods have spin only where it found one. Free molecules and solids were relaxed in rev-vdW-DF2 too, in cells and meshes of their own, and each method has one cutoff for them and the slab. Atoms count as bonded within 1.22 times the sum of their covalent radii plus 0.1 Å, and hollows of different stacking aren't told apart. Wavenumbers are with the slab held still, so by the reduced mass the stretch of a bond to one of its atoms is too low, by up to about half where that atom is much the lighter.", "search": "The learned potential PET-MAD relaxed 112 starts, which were made by docking it at random sites. It then tried 64 changes to the lowest. Another learned potential relaxed 144 more starts. DFT relaxed 5 of the proposed structures.", "known_errors": ["Against 9 binding energies of H, O and small molecules on Ru, Rh and Ir, derived from measurements, the mean absolute error was 0.33 eV (29% of the mean size) in rev-vdW-DF2, 0.49 (43%) in r²SCAN+rVV10, 0.33 (29%) in optB88-vdW and 0.29 (25%) in RPBE. In rev-vdW-DF2, all of them were too strong. RPBE's error is mostly that of NH₃ and two alkanes, which it binds too weakly or not at all. In rev-vdW-DF2, 7 differences between them of over 0.2 eV (0.61 on average) were 25% off, and 100% had the right sign. So rev-vdW-DF2 missed our pass mark (0.2 eV and 25%, with differences under 50% off and 85% right in sign). Trends between faces are barely tested. No measured case had a halogen, a precursor or a large ligand, or was on Mo or a compound.", "A random 75 early fragments were searched again, about three times as hard and from another seed. In rev-vdW-DF2 that found a state over 0.1 eV lower (3% of a mean formation energy) in 6 of them, by at most 0.8 eV. The larger ones among them had had about 50 to 65 starts on PET-MAD, where later ones have 112."], "first_starts_that_became_something_else_on_PET-MAD": {"CO* + OH*": 13}, "formation_energy_eV": {"reaction": "2 H2O(g) + CH4(g) → COOH* + 3.5 H2(g)", "rev-vdW-DF2": 0.62, "r²SCAN+rVV10": 0.78, "optB88-vdW": 0.54, "RPBE": 1.63, "range": "1.09 eV, 122% of their mean size (0.24 eV without RPBE)", "signs": "agree"}, "in_rev-vdW-DF2": {"bonded": "O to 1 Ti (×2); C to 1 Si and 2 Ti", "bonds_to_the_slab_Å": {"O1–Ti(s)": [1.96], "C2–Si(s)": [1.86], "C2–Ti(s)": [2.37, 2.44], "O3–Ti(s)": [2.27]}, "own_bonds_Å": {"O1–C2": 1.31, "C2–O3": 1.4, "O3–H4": 0.99}, "bader_charge_e": -1.36, "bader_charges_e": {"O1": -1.11, "C2": 0.27, "O3": -1.09, "H4": 0.57}, "work_function_eV": {"clean": 4.38, "with_it": 4.36}, "d_band_centre_of_the_bonded_atoms_when_clean_eV": 1.09, "largest_move_of_a_slab_atom_Å": 0.16, "wavenumbers_cm-1": "161 192 283 295 350 462 551 619 942 1139 1286 3464", "poses_and_their_eV_above_it_on_the_structures_mesh": [["O to 1 Ti (×2); C to 1 Si and 2 Ti", 0.0], ["O to 1 Ti; C to 2 Ti", 0.18], ["O to 1 Ti; C to 1 Si and 1 Ti", 0.25], ["O to 1 Ti; C to 1 Si and 1 Ti", 0.29], ["O to 1 Ti (×2); C to 1 Si and 1 Ti", 0.66]], "structure_Å": "O1 0.00 0.00 1.81; C2 0.78 -0.92 1.28; O3 0.57 -2.24 1.69; H4 -0.29 -2.30 2.17; Ti(s) -0.66 0.50 0.03; Ti(s) 0.29 -2.46 -0.55; Si(s) 2.04 -0.57 -0.05"}, "run_times": ["a search for a fragment's poses with the learned potential PET-MAD (76 atoms): 540 s on 16 vCPUs (AMD EPYC).", "relaxations with a learned potential, and not DFT (76 atoms): 17 s on one shared H100.", "rev-vdW-DF2 relaxation of a slab, 6 runs (72 to 76 atoms): 31 to 152 s each on 16 vCPUs (AMD EPYC, Intel Xeon).", "rev-vdW-DF2 single point on a slab, with a search for lower electronic states, 3 runs (72 to 76 atoms): 17 to 180 s each on 16 vCPUs (AMD EPYC, Intel Xeon).", "r²SCAN+rVV10 single point on a slab, with a search for lower electronic states, 2 runs (72 to 76 atoms): 89 to 97 s each on 16 vCPUs (AMD EPYC).", "optB88-vdW single point on a slab, with a search for lower electronic states, 2 runs (72 to 76 atoms): 41 to 46 s each on 16 vCPUs (AMD EPYC).", "RPBE single point on a slab, with a search for lower electronic states, 2 runs (72 to 76 atoms): 24 to 38 s each on 16 vCPUs (AMD EPYC, Intel Xeon).", "rev-vdW-DF2 force constants of an adsorbate by finite differences in the DFT code (76 atoms): 262 s on 16 vCPUs (Intel Xeon)."]}